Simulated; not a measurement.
{"formula": "Li2MgGeO4", "space_group": "Pmn2_1", "property": "band gap", "method": {"name": "HSE06, without phonons or spin–orbit coupling, but for the values that name the coupling", "program": "dft", "known_error": "In our tests on crystals other than halides to which it gave 4 to 6 eV, HSE06 missed 14 measured band gaps by 0.4 eV on average, nearly always too narrow, and 28 edges of absorption by as much, either way."}, "values": {"band_gap_eV": 5.85, "gap_type": "direct", "valence_top_at": "Γ", "conduction_bottom_at": "Γ", "least_direct_gap_eV": 5.85, "band_gap_with_spin_orbit_eV": 5.85}, "measured": ["Measured: band gap 5.47 eV (orthorhombic Pmn2_1, powder, 300 K, diffuse reflectance spectroscopy)."], "structure": {"cell": {"a": 6.305, "b": 5.464, "c": 4.982}, "sites": [["Li", "4b", 0.2491, 0.1672, 0], ["Mg", "2a", 0, 0.332, 0.4996], ["Ge", "2a", 0, 0.6736, 0.0073], ["O", "2a", 0, 0.3666, 0.8953], ["O", "2a", 0, 0.6695, 0.3609], ["O", "4b", 0.2307, 0.8238, 0.8951]], "relaxed_in": "r²SCAN", "starting_structure": "a calculated one from the Materials Project"}, "ground_state": {"method": "r²SCAN", "program": "dft", "energy_above_hull_meV_per_atom": 0, "band_gap_eV": 4.72, "magnetic_order": "none"}, "notes_on_the_results": {"notes": ["Spin–orbit coupling doesn't change the gap in r²SCAN on this structure, and so is taken not to change HSE06's."]}, "run_times": {"this_property": ["HSE06 single point with band energies (16 atoms, 36 k-points, bands at 6 k-points): 21 s on 16 vCPUs (Intel Xeon).", "r²SCAN+SOC single point with band energies (16 atoms, 54 k-points, with a search for the band edges over many further k-points): 27 s on 16 vCPUs (AMD EPYC).", "Together these used 13 vCPU-minutes.", "Of these, the runs added for a study of the band edges with spin–orbit coupling (methods run: r²SCAN+SOC) used 7.2 vCPU-minutes.", "A calculation may also rest on runs that weren't added for it."]}}